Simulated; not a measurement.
{"formula": "Ca2PdAl7", "space_group": "P-4m2", "property": "Bader charges", "method": {"name": "r²SCAN, with Bader's analysis of the density", "program": "our DFT code", "known_error": "In our tests on over 100 crystals, our DFT code's and VASP's mean charges of an element differed by 0.01 e in the median, and by about 0.3 e at most, in perchlorates, where our DFT code's match a calculation with all the electrons."}, "notes": ["Sites are numbered by element in the order of the structure's list, and are given only where an element's atoms differ by 0.05 e or more.", "A Bader charge is not an oxidation state: in a salt it's usually smaller, and in an alloy it also counts how the atoms share the space.", "Our own script averages the atoms' charges, and gives any maximum of the density on a bond between two like atoms of a non-metal or metalloid to those atoms.", "Electrons between the atoms, as in an electride, count as an atom's unless the density has a maximum there."], "structure": {"cell": {"a": 4.203, "c": 11.418}, "sites": [["Ca", "2g", 0, 0.5, 0.2412], ["Pd", "1a", 0, 0, 0], ["Al", "1b", 0.5, 0.5, 0], ["Al", "1c", 0.5, 0.5, 0.5], ["Al", "1d", 0, 0, 0.5], ["Al", "2g", 0, 0.5, 0.643], ["Al", "2g", 0, 0.5, 0.8697]], "relaxed_in": "r²SCAN", "starting_structure": "a calculated one from the Alexandria database"}, "values": {"mean_charges_e": {"Ca": 1.37, "Pd": -1.94, "Al": -0.11}, "charges_of_unlike_sites_e": {"Al1": 0.36, "Al2": -0.03, "Al3": -0.03, "Al4": -0.98, "Al5": 0.43}, "mean_basin_volumes_Å3": {"Ca": 14.6, "Pd": 28.8, "Al": 20.5}}, "ground_state": {"method": "r²SCAN", "program": "our DFT code", "energy_above_hull_meV_per_atom": 77, "magnetic_order": "none"}, "run_times": {"this_property": ["Our DFT code, r²SCAN single point with Bader charges (10 atoms, 432 k-points): 40 s on 4 vCPUs (Intel Xeon)."]}}